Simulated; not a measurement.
{"formula": "Y4Rh4Ge3", "space_group": "C2/c", "property": "relaxed structure and formation energy", "method": {"name": "r²SCAN", "program": "dft", "known_error": "On alloys and other crystals with few anions or none in our tests, it missed measured formation enthalpies by 0.05 eV per atom and volumes by 1.5% on average. Its competing phases and elements may have used any of our builds. Put on one zero, their energies agreed within 0.13 meV per atom in nine of ten, but about one magnetic run in fifty ended in another state."}, "notes": ["A learned potential took the relaxation's first steps, and DFT finished it. No distortion of lower symmetry was looked for, except any that an order of spins or orbitals brings, so the crystal may be unstable against one.", "The hull is built from a list of measured and predicted phases of these elements, in the same method. Most of those were relaxed by a learned potential and then loosely by DFT, which in a few left the potential's cell as it was.", "In our tests the cohesive energies of 22 transition metals missed by 0.4 eV per atom on average, and a compound carries its elements' errors in proportion.", "The states at the Fermi level are averaged over about 0.1 eV.", "A label such as Y1 counts that element's sites, in the structure's order.", "The formation energy is relative to hcp Y (ferromagnetic in r²SCAN, unlike the real metal; the moments lower that metal by about 40 meV per Y atom), fcc Rh and diamond Ge.", "Our list of phases has no other structure of this formula, so none was compared."], "structure": {"cell": {"a": 20.975, "b": 5.498, "c": 7.802, "beta": 109.61}, "sites": [["Y", "8f", 0.0671, 0.1489, 0.1665], ["Y", "8f", 0.1715, 0.3834, 0.8982], ["Rh", "8f", 0.0622, 0.3629, 0.516], ["Rh", "8f", 0.2216, 0.1537, 0.3092], ["Ge", "4e", 0, 0.6512, 0.25], ["Ge", "8f", 0.1699, 0.121, 0.5532]], "relaxed_in": "r²SCAN", "before_relaxation": {"source": "a guess, made by putting other elements into another crystal's structure, and relaxing or resizing it with learned potentials", "space_group": "C2/c", "cell": {"a": 20.93, "b": 5.52, "c": 7.793, "beta": 109.56}, "sites": [["Y", "8f", 0.068, 0.1497, 0.1653], ["Y", "8f", 0.1715, 0.3835, 0.8952], ["Rh", "8f", 0.062, 0.3627, 0.5162], ["Rh", "8f", 0.2221, 0.1524, 0.3058], ["Ge", "4e", 0, 0.65, 0.25], ["Ge", "8f", 0.17, 0.1206, 0.5495]]}}, "values": {"formation_energy_eV_per_atom": -1.022, "energy_above_hull_meV_per_atom": 0, "cohesive_energy_eV_per_atom": 5.56, "band_gap_eV": 0.0, "states_at_fermi_level_per_eV_per_atom": 0.42, "unenhanced_sommerfeld_coefficient_mJ_per_K2_per_mol_of_atoms": 0.99, "density_g_per_cm3": 7.72, "volume_Å3_per_atom": 19.26, "magnetic_order": "none", "dimensions_of_bonding": 3, "is_polar": false, "nearest_neighbours_Å": {"Rh–Ge": 2.45, "Y–Rh": 2.86}, "neighbours": {"Y1": "5 Rh at 2.86 to 3.05 Å, 5 Ge at 2.98 to 3.27 Å and 3 Y (1 at 3.47, 1 at 3.48 and 1 at 3.53 Å)", "Y2": "7 Rh at 2.92 to 3.29 Å, 5 Ge at 2.99 to 3.47 Å and 2 Y at 3.46 and 3.47 Å", "Rh1": "3 Ge (1 at 2.55, 1 at 2.58 and 1 at 2.59 Å), 6 Y at 2.86 to 3.09 Å and 1 Rh at 2.95 Å", "Rh2": "3 Ge (1 at 2.45, 1 at 2.49 and 1 at 2.50 Å), 6 Y at 2.92 to 3.29 Å and 3 Rh (1 at 3.00 and 2 at 3.25 Å)", "Ge1": "4 Rh (2 at 2.58 and 2 at 2.59 Å) and 8 Y at 3.24 to 3.40 Å [distorted icosahedron]", "Ge2": "4 Rh at 2.45 to 2.55 Å and 5 Y at 2.98 to 3.07 Å [1 more Y at 3.47 Å]"}, "shortest_distances_of_other_pairs_Å": {"Ge–Ge": 3.98}, "lowest_mixture_of_other_formulas": [{"formula": "YRhGe", "space_group": "Pnma", "share_of_atoms": 0.818, "formation_energy_eV_per_atom": -1.051, "structure_is_from": "the Materials Project"}, {"formula": "YRh", "space_group": "Pm-3m", "share_of_atoms": 0.182, "formation_energy_eV_per_atom": -0.874, "structure_is_from": "the Materials Project"}], "energy_above_that_mixture_meV_per_atom": -3}, "notes_on_the_results": {"notes": ["The relaxed crystal is itself among the listed phases, one built by analogy with a form of Nd₄Rh₄Ge₃.", "No lower state came from starting with parallel or opposed spins."]}, "run_times": {"relaxation_and_ground_state": ["The learned potential PET-MAD, first guess at the structure, which DFT may not use (22 atoms): 15 s on 4 vCPUs (Intel Xeon).", "r²SCAN single point (22 atoms, 24 k-points, spin-polarised): 37 s on 4 vCPUs (Intel Xeon).", "r²SCAN single point, 14 runs: from 10 s (22 atoms, 96 k-points, light settings) to 68 s (44 atoms, 48 k-points, spin-polarised, light settings) on 16 vCPUs (Intel Xeon), summing to 7.5 min.", "r²SCAN relaxation (22 atoms, 96 k-points, 5 steps): 31 s on 16 vCPUs (Intel Xeon).", "r²SCAN single point with band energies (22 atoms, 135 k-points, bands at 172 k-points): 56 s on 16 vCPUs (Intel Xeon).", "Together these used 2.4 vCPU-hours."]}}